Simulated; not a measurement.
{"property": "binding energies and charge levels of a defect pair", "host": "zinc-blende InP", "formula": "InP", "space_group": "F-43m", "defect": "N on a site of P next to a vacancy of P", "symbol": "N_P–v_P", "method": "The defects' values and the gaps are calculated by DFT, and not measured. The main ones are the hybrid HSE06's, with r²SCAN's beside them where those were obtained. The program is the DFT code, a plane-wave PAW code, at 420 eV, with one mean-value k-point in each supercell. In every functional the cell is held at r²SCAN's lattice, and the host's sites and the distances between them are r²SCAN's. At each charge r²SCAN relaxed many starts in the small cell (sites, bonds made or broken, spins and random moves), and the best of those in the main cell. HSE06 then relaxed the best few at the charges that might be stable, with further starts where a carrier might settle on one atom. In the main cell the lowest states' energies add r²SCAN's change from that k-point to a 2×2×2 mesh. Charged cells have Kumagai and Oba's correction (Phys. Rev. B 89, 195205), by our own code, with the static permittivity. Band edges are the perfect crystal's in the same functional, a hybrid's from a coarse mesh plus r²SCAN's change to a fine one, and they aren't shifted to the measured gap. As a check of the size, r²SCAN's lowest structures were relaxed again in the large cell. There is no spin–orbit coupling, dispersion term or vibrational energy. Each run's spin is collinear and fixed. Open shells with no net spin were tried only on dangling bonds in a covalent crystal, or where some moments had turned over by themselves. Holes on separate anions were mostly tried only with parallel spins, so their net spin is undecided.", "known_error": "Against 60 measured levels of pairs, most of them in Si and none a deep one in an oxide, this method's HSE06 missed by 0.09 eV on average and by at most 0.42, so close levels or spins may be in the wrong order, and 14 of the 60 came out metastable or at or beyond a band's edge. Against 18 measured binding energies HSE06 missed by 0.21 eV on average and by at most 0.74, nearly always binding too strongly. Other functionals' values weren't checked against measurements. Levels in wide-gap oxides and nitrides are probably less sure, since they move with the share of exact exchange. The large cell moved about 95% of r²SCAN's levels and bindings by 0.09 eV or less, though it tends to move a layered host's further. Searching 61 defects again, with three times the random moves, found a lower state in HSE06 for 5 of them, by 0.2 to 0.5 eV, and at 7 of 183 stable charges.", "definitions": "The two parts are nearest neighbours of their kinds of site, and an interstitial lies beside its partner or on an atom beside it. A binding energy is the separate parts' energy less the pair's, so it's positive where they attract. At a fixed charge the parts share it in the cheapest way that their counted states allow, which may leave a hole (h⁺) or an electron (e⁻) to the crystal. At a given Fermi level each has its own stable charge, and electrons come and go at that level. A neutral defect is the lowest of its neutral state and its charged ones with their carriers given to the crystal, at the band's edge or self-trapped. Each charge has the lowest sites, shape and spin that were found for it, so a level may join states on unlike sites. Levels are thermodynamic. Stable charges, structures and unlabelled values are HSE06's. A level at or just beyond an edge is of a localised state, and may lie inside the real gap, above all where HSE06's is too narrow. Another functional's values are for the same charges, from its own valence band, and may lie outside its own gap. They're left out where no such state was obtained in it, or its lowest isn't counted. A state isn't counted if a carrier has over 30% of its weight spread on the far half of the atoms, so shallow, hydrogen-like levels are missing, and such a donor or acceptor shows as charged across the gap. Nor is one in which the host breaks down at an extreme charge, by joining its anions with more holes than the parts bring or by further atoms leaving their sites, though most that have a milder charge's shape do count, as do most pairs with v_O at +2. Such states weren't searched in full. A state's energy is its cell's less the perfect cell's, with its electrons exchanged at the valence band's top and no reservoir for its atoms. Its nearest atoms are in Å from its middle. An atom's moment is the spin in its share of the cell, which can be a neighbour's dangling bond's. A small v is a vacancy.", "notes_with_values_in_HSE06_unless_they_name_another_method": [], "band_gap_eV": {"HSE06": 1.35, "r2SCAN": 1.03}, "binding_energies": {"at_fixed_charge": [{"reaction": "N_P(0) + v_P(+3) → N_P–v_P(+3)", "binding_eV": {"HSE06": 0.13, "r2SCAN": 0.12, "r2SCAN_in_the_large_cell": 0.1}}, {"reaction": "N_P(0) + v_P(+1) → N_P–v_P(+1)", "binding_eV": {"HSE06": 0.09, "r2SCAN": 0.08, "r2SCAN_in_the_large_cell": 0.08}}, {"reaction": "N_P(0) + v_P(-1) → N_P–v_P(-1)", "binding_eV": {"HSE06": 0.2, "r2SCAN": 0.18, "r2SCAN_in_the_large_cell": 0.2}}], "by_fermi_level_in_HSE06": [{"fermi_level": "the valence band's top", "reaction": "N_P(0) + v_P(+3) → N_P–v_P(+3)", "binding_eV": {"HSE06": 0.13}}, {"fermi_level": "mid-gap", "reaction": "N_P(0) + v_P(+1) → N_P–v_P(+1)", "binding_eV": {"HSE06": 0.09}}, {"fermi_level": "the conduction band's bottom", "reaction": "N_P(0) + v_P(-1) → N_P–v_P(-1)", "binding_eV": {"HSE06": 0.2}}], "between_neutral_defects_in_HSE06": {"binding_eV": {"HSE06": 0.23}, "with_their_carriers_in_the_crystal": []}}, "stable_charges_in_HSE06": [3, 1, -1], "charge_transition_levels": [{"transition": "(+3/+1)", "above_valence_band_eV": {"HSE06": 0.31, "r2SCAN": -0.02, "r2SCAN_in_the_large_cell": -0.04}, "below_conduction_band_in_HSE06_eV": 1.04}, {"transition": "(+1/-1)", "above_valence_band_eV": {"HSE06": 1.03, "r2SCAN": 0.72, "r2SCAN_in_the_large_cell": 0.71}, "below_conduction_band_in_HSE06_eV": 0.32}], "levels_of_metastable_charges_between": [{"transition": "(+3/+2)", "above_valence_band_eV": {"HSE06": 0.49, "r2SCAN": 0.15}, "below_conduction_band_in_HSE06_eV": 0.86}, {"transition": "(+2/+1)", "above_valence_band_eV": {"HSE06": 0.12, "r2SCAN": -0.19}, "below_conduction_band_in_HSE06_eV": 1.23}, {"transition": "(+1/0)", "above_valence_band_eV": {"HSE06": 1.08, "r2SCAN": 0.76, "r2SCAN_in_the_large_cell": 0.75}, "below_conduction_band_in_HSE06_eV": 0.27}, {"transition": "(0/-1)", "above_valence_band_eV": {"HSE06": 0.98, "r2SCAN": 0.68, "r2SCAN_in_the_large_cell": 0.67}, "below_conduction_band_in_HSE06_eV": 0.37}], "parts_alone": {"N_P": {"stable_charges_in_HSE06": [0], "charge_transition_levels": []}, "v_P": {"stable_charges_in_HSE06": [3, 1, -1], "charge_transition_levels": [{"transition": "(+3/+1)", "above_valence_band_eV": {"HSE06": 0.29, "r2SCAN": -0.04, "r2SCAN_in_the_large_cell": -0.04}, "below_conduction_band_in_HSE06_eV": 1.06}, {"transition": "(+1/-1)", "above_valence_band_eV": {"HSE06": 1.08, "r2SCAN": 0.77, "r2SCAN_in_the_large_cell": 0.77}, "below_conduction_band_in_HSE06_eV": 0.27}], "levels_of_metastable_charges_between": [{"transition": "(+3/+2)", "above_valence_band_eV": {"HSE06": 0.46, "r2SCAN": 0.11, "r2SCAN_in_the_large_cell": 0.12}, "below_conduction_band_in_HSE06_eV": 0.89}, {"transition": "(+2/+1)", "above_valence_band_eV": {"HSE06": 0.11, "r2SCAN": -0.2, "r2SCAN_in_the_large_cell": -0.2}, "below_conduction_band_in_HSE06_eV": 1.24}, {"transition": "(+1/0)", "above_valence_band_eV": {"HSE06": 1.22, "r2SCAN": 0.86, "r2SCAN_in_the_large_cell": 0.85}, "below_conduction_band_in_HSE06_eV": 0.13}, {"transition": "(0/-1)", "above_valence_band_eV": {"HSE06": 0.95, "r2SCAN": 0.69, "r2SCAN_in_the_large_cell": 0.68}, "below_conduction_band_in_HSE06_eV": 0.4}]}}, "states": [{"method": "HSE06, with r²SCAN's change to the finer mesh in its energy", "charge": 3, "stable_for_fermi_levels_eV": [0.0, 0.31], "net_spin_μB": 0, "structure": "One N lies on a 4-fold site of P, with 4 In at 2.14 to 2.31 Å. A 4-fold site of P is empty, 4.29 Å from the N. Of the host's other atoms, these have drawn together: In–In from 4.18 to 3.38 Å.", "energy_eV": {"HSE06": 1131.425}, "of_which_Kumagai_Oba_correction_eV": 0.581, "nearest_atoms": ["N 1.52 -1.52 0.01", "In 0.49 -0.49 1.58", "In 2.80 -0.17 -1.28", "In 0.17 -2.80 -1.28", "In 2.87 -2.87 1.31", "In -3.32 -0.29 -1.81", "In 0.29 3.32 -1.81", "In -3.35 3.35 1.79"]}, {"method": "HSE06, with r²SCAN's change to the finer mesh in its energy", "charge": 2, "stable_for_fermi_levels_eV": null, "net_spin_μB": 1, "structure": "One N lies on a 4-fold site of P, with 4 In at 2.16 to 2.29 Å. A 4-fold site of P is empty, 4.27 Å from the N. Its largest moments, in μB, are 0.24 on In, 0.21 on In and 0.10 on In.", "energy_eV": {"HSE06": 1131.917}, "of_which_Kumagai_Oba_correction_eV": 0.211}, {"method": "HSE06, with r²SCAN's change to the finer mesh in its energy", "charge": 1, "stable_for_fermi_levels_eV": [0.31, 1.03], "net_spin_μB": 0, "structure": "One N lies on a 4-fold site of P, with 4 In at 2.15 to 2.29 Å. A 4-fold site of P is empty, 4.27 Å from the N. Of the host's other atoms, these have drawn together: In–In from 4.18 to 3.31 Å.", "energy_eV": {"HSE06": 1132.04}, "of_which_Kumagai_Oba_correction_eV": 0.025, "nearest_atoms": ["N 1.51 -1.51 0.01", "In -2.90 0.36 -1.19", "In 0.42 -0.43 1.53", "In -2.92 2.72 1.14", "In 2.79 -0.17 -1.28", "In 0.13 -2.74 -1.31", "In 2.84 -2.85 1.30", "In 0.10 3.16 -1.66"], "next_state_found": {"method": "HSE06, with r²SCAN's change to the finer mesh in its energy", "higher_by_eV": {"HSE06": 0.03}, "net_spin_μB": 0, "structure": "One N lies on a 4-fold site of P, with 4 In at 2.15 to 2.29 Å. A 4-fold site of P is empty, 4.27 Å from the N."}}, {"method": "HSE06, with r²SCAN's change to the finer mesh in its energy", "charge": 0, "stable_for_fermi_levels_eV": null, "net_spin_μB": 1, "structure": "One N lies on a 4-fold site of P, with 4 In at 2.22 to 2.25 Å. A 4-fold site of P is empty, 4.30 Å from the N. Of the host's other atoms, these have drawn together: In–In from 4.18 to 3.26 Å. Its largest moments, in μB, are 0.36 on In and 0.10 on N.", "energy_eV": {"HSE06": 1133.119}, "of_which_Kumagai_Oba_correction_eV": 0}, {"method": "HSE06, with r²SCAN's change to the finer mesh in its energy", "charge": -1, "stable_for_fermi_levels_eV": [1.03, 1.35], "net_spin_μB": 0, "structure": "One N lies on a 4-fold site of P, with 4 In at 2.21 to 2.28 Å. A 4-fold site of P is empty, 4.25 Å from the N. Of the host's other atoms, these have drawn together: In–In from 4.18 to 3.12 Å and In–In from 4.18 to 3.15 Å.", "energy_eV": {"HSE06": 1134.095}, "of_which_Kumagai_Oba_correction_eV": 0.144, "nearest_atoms": ["N 1.53 -1.48 -0.03", "In -3.05 0.41 -1.07", "In 0.06 2.50 -1.08", "In 2.74 -2.76 1.30", "In -3.08 2.62 1.13", "In 2.81 -0.21 -1.33", "In 0.13 -2.70 -1.27", "In 0.26 0.13 0.98"], "next_state_found": {"method": "HSE06, with r²SCAN's change to the finer mesh in its energy", "higher_by_eV": {"HSE06": 0.24}, "net_spin_μB": 0, "structure": "One N lies on a 4-fold site of P, with 4 In at 2.18 to 2.32 Å. A 4-fold site of P is empty, 4.34 Å from the N. Of the host's other atoms, these have drawn together: In–In from 4.18 to 3.31 Å and In–In from 4.18 to 3.14 Å."}}, {"method": "HSE06, with r²SCAN's change to the finer mesh in its energy", "charge": -2, "stable_for_fermi_levels_eV": null, "net_spin_μB": 1, "structure": "One N lies on a 4-fold site of P, with 4 In at 2.19 to 2.32 Å. A 4-fold site of P is empty, 4.28 Å from the N. Of the host's other atoms, these have drawn together: In–In from 4.18 to 3.23 Å and In–In from 4.18 to 3.11 Å. Its largest moments, in μB, are 0.21 on In and 0.11 on In.", "energy_eV": {"HSE06": 1135.855}, "of_which_Kumagai_Oba_correction_eV": 0.453}, {"method": "HSE06, with r²SCAN's change to the finer mesh in its energy", "charge": -3, "stable_for_fermi_levels_eV": null, "net_spin_μB": 0, "structure": "One N lies on a 4-fold site of P, with 4 In at 2.18 to 2.35 Å. A 4-fold site of P is empty, 4.29 Å from the N. Of the host's other atoms, these have drawn together: In–In from 4.18 to 3.29 Å, In–In from 4.18 to 3.28 Å, In–In from 4.18 to 3.12 Å and In–In from 4.18 to 3.10 Å.", "energy_eV": {"HSE06": 1137.616}, "of_which_Kumagai_Oba_correction_eV": 0.924}], "search": {"charges_tried": [-3, -2, -1, 0, 1, 2, 3, 4, 5], "r2SCAN_relaxations_in_the_small_cell": 439, "r2SCAN_relaxations_in_the_main_cell": 110, "HSE06_relaxations": 26}, "host_crystal": {"lattice": "relaxed in r²SCAN", "primitive_cell_Å": ["2.9536 -2.9536 0.0000", "-2.9536 0.0000 -2.9536", "2.9536 2.9536 0.0000"], "atoms_Å": ["In 0.0000 0.0000 0.0000", "P 1.4768 -1.4768 -1.4768"], "static_permittivity_in_r2SCAN_xx_yy_zz": [12.7, 12.7, 12.7], "supercells": {"small": {"atoms": 64, "nearest_image_Å": 11.8}, "main": {"atoms": 216, "nearest_image_Å": 17.7, "matrix": [[-3, -6, -3], [-3, 0, 3], [-3, 0, -3]], "k_point": [0.23, -0.23, -0.25]}, "large": {"atoms": 512, "nearest_image_Å": 23.6}}}, "run_times": ["search of many r²SCAN relaxations, four at a time, in the small cell, 13 runs (63 to 64 atoms): 1,005 to 2,356 s each on 16 vCPUs (AMD EPYC).", "r²SCAN relaxation, in the main cell, 112 runs: 4 to 23 s each on one H100.", "HSE06 band edges, in the primitive cell (2 atoms): 10 s on 32 vCPUs (AMD EPYC).", "r²SCAN band edges, in the primitive cell, 2 runs (2 atoms): 5 to 24 s each on 32 vCPUs (AMD EPYC).", "HSE06 relaxation, in the main cell, 27 runs: 12 to 45 s each on one H100.", "r²SCAN single point, in the main cell on 2×2×2 k-points, 35 runs: 8 to 16 s each on one H100.", "r²SCAN single point, in the main cell, 14 runs: 4 to 7 s each on one H100.", "r²SCAN relaxation, in the large cell, 5 runs: 12 to 35 s each on one H100."]}